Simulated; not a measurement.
{"step": "CCH2CHC* + O* → CCHCHC* + OH*", "face": "Rh(211)", "about": "Part of a network of reactions for the thermal atomic layer deposition of Rh on itself. The slab was cut from the crystal at rev-vdW-DF2's lattice (a = 3.811 Å), and is 8.4 Å thick, with its lowest 50% of atoms held. It has (111) terraces three atoms wide, between (100) steps. In rev-vdW-DF2's tests of this slab with Cl, CO and an adatom, a finer k-mesh than the energies' moved an energy of adsorption by up to 0.02 eV (1.3%), a wider cell (where the site was the same) by 0.006 eV (0.4%), and more held layers by 0.03 eV (1.7%), where the percentages are of those energies' mean size. The clean slab has no moment in rev-vdW-DF2, but r²SCAN+rVV10 has a magnetic state that is 2 meV an atom lower, which isn't used.", "method": "Plane-wave PAW DFT in our DFT code. rev-vdW-DF2 made the structures and vibrations, from starts that learned potentials proposed, and r²SCAN+rVV10, optB88-vdW and RPBE are single points on those structures. optB88-vdW is close kin to rev-vdW-DF2, so their agreement shows little, and RPBE has no dispersion, so it binds large fragments too weakly. A star marks what is adsorbed. Each fragment is alone in its cell on a clean face, where a film that grows is crowded and rough. Energies are electronic, with no zero-point energy unless they say so. The slab is Rh72, with its lowest 36 atoms held, in a cell of 1.07 nm² by 25 Å, with a dipole correction. Its k-mesh is 2×2 shifted for structures and 3×3 for energies, which are extrapolated from a Gaussian smearing of 0.2 eV. Each energy had a search for lower electronic states. rev-vdW-DF2's also tested for a magnet, and the other methods have spin only where it found one. Wavenumbers are with the slab held still, so by the reduced mass the stretch of a bond to one of its atoms is too low, by up to about half where that atom is much the lighter. Reactants and products are each at their lowest found, and apart, from runs that aren't among those timed here. Atoms count as bonded within 1.22 times the sum of their covalent radii plus 0.1 Å, and hollows of different stacking aren't told apart.", "search": "The learned potential PET-MAD began 18 scans and 40 guesses with the bonds half made, and refined the lowest, which it also tried at 24 other places. Another learned potential climbed from 32 copies of the lowest tops. DFT tried 2 of the lowest paths, and a lower one may exist. Moves between sites and conformers are taken to be faster than the step. One calculator jumped between all these structures, which is the likely cause of any warning on its trajectory's energy.", "known_errors": ["Against 15 barriers of small molecules on Ru, Rh, Ir and NiAl, derived from measurements (three are those of functionals that match molecular beams, one of them RPBE), the mean absolute error was 0.41 eV (46% of the mean size) in rev-vdW-DF2, 0.50 (55%) in r²SCAN+rVV10, 0.35 (39%) in optB88-vdW and 0.16 (18%) in RPBE. On average rev-vdW-DF2 put the 7 from the gas 0.56 eV (77%) too low, the 5 splittings on the surface 0.29 eV (31%) too low and the 3 recombinations 0.28 eV (22%) too high. In rev-vdW-DF2, 29 differences between them of over 0.2 eV (0.87 on average) were 58% off, and 86% had the right sign. So rev-vdW-DF2 missed our pass mark (0.2 eV and 25%, with differences under 50% off and 85% right in sign). RPBE met it. Trends between faces are barely tested. No measured case had a halogen, a precursor or a large ligand, or was on Mo or a silicide.", "A random 162 steps were searched again on PET-MAD alone, about three times as hard and from another seed. In rev-vdW-DF2 its top was over 0.1 eV lower (about 14% of a typical barrier) in 24, and that much higher in 11. Only 10 of the lower ones were converged saddles that lead to the products, and those were at most 0.5 eV lower.", "As a test of the program alone, VASP made r²SCAN+rVV10 single points on the same structures for 1099 steps of smaller fragments without spin. Its barriers differed from our DFT code's by a mean 0.004 eV (0.6% of their mean size), and by at most 0.03."], "outcome": "The top is a saddle that was converged on DFT's forces, with a negative curvature along its mode. DFT relaxations from its two sides gave the structures before and after it. Those could stop at 0.05 eV/Å, so either may be a shelf and no true minimum.", "top_above_the_reactants_eV": {"rev-vdW-DF2": 0.89, "r²SCAN+rVV10": 0.93, "optB88-vdW": 0.92, "RPBE": 1.04, "range": "0.15 eV, 16% of their mean size (0.04 eV without RPBE)"}, "reaction_energy_eV": {"rev-vdW-DF2": -0.45, "r²SCAN+rVV10": -0.54, "optB88-vdW": -0.39, "RPBE": -0.33, "range": "0.21 eV, 49% of their mean size (0.15 eV without RPBE)", "signs": "agree"}, "rates": {"about": "By transition-state theory, at kT/h over the highest in free energy of the top and the two sides, with no tunnelling, diffusion or count of equivalent paths. Where two fragments meet, a constant is per site, and is to be multiplied by both coverages. The adsorbate's atoms vibrate harmonically on a rigid slab, with imaginary modes and those under 50 cm⁻¹ raised to that, which understates the entropy of what is loosely bound.", "°C": [200, 300, 400], "forward": {"rev-vdW-DF2_zero_point_change_to_the_top_eV": -0.14, "rev-vdW-DF2_prefactor_over_the_top_at_300_°C_per_s": "6.0e+12", "log10_rate_constant_per_s": {"rev-vdW-DF2": [4.7, 6.2, 7.2], "r²SCAN+rVV10": [4.3, 5.9, 6.9], "optB88-vdW": [4.4, 5.9, 7.0], "RPBE": [3.2, 4.9, 6.1], "range": [1.5, 1.3, 1.1], "range_without_RPBE": [0.4, 0.3, 0.3]}}, "backward": {"rev-vdW-DF2_zero_point_change_to_the_top_eV": -0.12, "rev-vdW-DF2_prefactor_over_the_top_at_300_°C_per_s": "4.7e+12", "log10_rate_constant_per_s": {"rev-vdW-DF2": [-0.3, 2.0, 3.6], "r²SCAN+rVV10": [-1.7, 0.8, 2.6], "optB88-vdW": [0.0, 2.3, 3.8], "RPBE": [-0.6, 1.7, 3.3], "range": [1.7, 1.5, 1.2], "range_without_RPBE": [1.7, 1.5, 1.2]}}}, "in_rev-vdW-DF2": {"apart": {"CCH2CHC*": "C to 3 Rh (×2); C to 1 Rh", "O*": "O to 2 Rh", "CCHCHC*": "C to 3 Rh (×2); C to 1 Rh (×2)", "OH*": "O to 2 Rh"}, "along_the_path": {"before": {"eV_against_the_top_on_the_structures_mesh": -0.72, "parting_C4–H5_Å": 1.1, "forming_H5–O8_Å": 2.5, "bonded": "C to 3 Rh (×2); C to 1 Rh; O to 2 Rh"}, "top": {"eV_against_the_top_on_the_structures_mesh": 0.0, "parting_C4–H5_Å": 1.38, "forming_H5–O8_Å": 1.27, "bonded": "C to 3 Rh (×2); C to 1 Rh; O to 2 Rh"}, "after": {"eV_against_the_top_on_the_structures_mesh": -0.94, "parting_C4–H5_Å": 2.87, "forming_H5–O8_Å": 0.98, "bonded": "C to 4 Rh; C to 3 Rh; O to 2 Rh"}}, "at_the_top": {"bonds_to_the_slab_Å": {"C1–Rh(s)": [1.93, 1.98, 2.26], "C2–Rh(s)": [2.35], "C7–Rh(s)": [1.93, 2.02, 2.03], "O8–Rh(s)": [1.92, 2.04]}, "own_bonds_Å": {"C1–C2": 1.4, "C2–H3": 1.1, "C2–C4": 1.47, "C4–H5": 1.38, "C4–H6": 1.1, "C4–C7": 1.45}, "bader_charge_e": -1.1, "bader_charges_e": {"C1": -0.31, "C2": -0.04, "H3": 0.07, "C4": -0.1, "H5": 0.38, "H6": 0.06, "C7": -0.32, "O8": -0.84}, "work_function_eV": {"clean": 5.15, "with_it": 4.9}, "d_band_centre_of_the_bonded_atoms_when_clean_eV": -1.75, "largest_move_of_a_slab_atom_Å": 0.25, "wavenumbers_cm-1": "1492i 173 203 254 330 368 377 386 416 480 588 629 733 757 873 972 1099 1155 1166 1266 1340 1382 3003 3035", "structure_Å": "C1 0.00 0.00 0.46; C2 0.79 -0.33 1.57; H3 0.28 -0.54 2.53; C4 2.25 -0.21 1.56; H5 2.47 -1.57 1.55; H6 2.75 0.16 2.47; C7 2.73 0.24 0.27; O8 2.03 -2.74 1.34; Rh(s) -0.17 1.09 -1.18; Rh(s) -1.74 -0.68 0.00; Rh(s) 0.43 -2.21 0.20; Rh(s) 1.92 -0.61 -1.38; Rh(s) 4.43 0.25 -0.64; Rh(s) 2.29 2.00 -0.62; Rh(s) 2.64 -4.04 0.07"}}, "run_times": ["a search for a fragment's poses with the learned potential PET-MAD (79 atoms): 393 s on 16 vCPUs (AMD EPYC).", "a search for a step's saddles with the learned potential PET-MAD (80 atoms): 1,070 s on 16 vCPUs (Intel Xeon).", "rev-vdW-DF2 search for a saddle and its ends in our DFT code, with the learned potential PET-MAD choosing the steps (80 atoms): 1,405 s on 16 vCPUs (Intel Xeon).", "rev-vdW-DF2 relaxation of a slab in our DFT code (72 atoms): 34 s on 16 vCPUs (AMD EPYC).", "rev-vdW-DF2 single point on a slab in our DFT code, with a search for lower electronic states, 3 runs (72 to 80 atoms): 25 to 550 s each on 16 vCPUs (AMD EPYC, Intel Xeon).", "r²SCAN+rVV10 single point on a slab in our DFT code, with a search for lower electronic states, 2 runs (72 to 80 atoms): 122 to 842 s each on 16 vCPUs (AMD EPYC, Intel Xeon).", "optB88-vdW single point on a slab in our DFT code, with a search for lower electronic states, 2 runs (72 to 80 atoms): 38 to 122 s each on 16 vCPUs (AMD EPYC, Intel Xeon).", "RPBE single point on a slab in our DFT code, with a search for lower electronic states, 2 runs (72 to 80 atoms): 29 to 47 s each on 16 vCPUs (AMD EPYC).", "searches for saddles and their ends with a learned potential, and not DFT (80 atoms): 21 s on one shared H100.", "rev-vdW-DF2 force constants of an adsorbate by finite differences in our DFT code, 2 runs (80 atoms): 460 to 1,578 s each on 16 vCPUs (AMD EPYC, Intel Xeon)."]}